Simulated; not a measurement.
{"formula": "RbScIn2Br6", "space_group": "R-3", "property": "orbital make-up of the electronic states", "method": {"name": "r²SCAN+rVV10, with Löwdin's projections of the states", "program": "our DFT code", "known_error": "In our tests on 61 crystals, our DFT code and VASP agreed within 0.05 eV on a centre and 1 point on a share nine times in ten, but another choice of orbitals often changes a share by 10 to 60% of itself, and typically moves a centre by 0.1 eV, or by 0.3 for an early metal's d and 0.7 for a metal's p."}, "notes": ["Our DFT code projects the states on free atoms' orbitals, made orthogonal by Löwdin's method, and our own script averages over energy, so counts and shares are approximate.", "A shell's centre is the mean energy of the middle 80% of its filled states, over all its element's atoms, and its marks are the means around their 10% and 90% points. Its count includes its share of the bonds, so a formally empty shell has one too.", "Energies are from the valence-band top, and states are counted down to −17 eV. A shell may have gaps between its marks, so its centre is a mean and needn't be a level. Weight in a distant band can pull a mark far out, and the centre too.", "The shares of the highest filled and the lowest empty state are means over any states that are degenerate with them. Those within 0.3 eV can differ, since a flatter band nearby can outweigh that state.", "The rest of the states lies in shells that aren't named, such as most elements' outer s, or in no orbital, as between the atoms. Most metals' empty p shells aren't projected on, so their neighbours' counts and shares take in part of that weight.", "The d shell of Sc is wide enough to take in part of the neighbours' states, so its weight in the filled states can be too high.", "These states are calculated without spin–orbit coupling, which would split Br 4p, In 5p and Rb 4p.", "The remaining notes are on the crystal's structure and ground state.", "The gap of a halide in r²SCAN+rVV10 is typically 25 to 35% too narrow, by our tests."], "structure": {"cell": {"a": 8.526, "c": 16.943}, "sites": [["Rb", "3a", 0, 0, 0], ["Sc", "3b", 0, 0, 0.5], ["In", "6c", 0, 0, 0.2707], ["Br", "18f", 0.0307, 0.2646, 0.5917]], "relaxed_in": "r²SCAN+rVV10", "starting_structure": "a calculated one from the Alexandria database"}, "values": {"filled_shells": {"Rb 4p": {"electrons_per_atom": 6.0, "centre_eV": -9.95, "lower_mark_eV": -10.0, "upper_mark_eV": -9.9}, "Sc 3d": {"electrons_per_atom": 1.5, "centre_eV": null, "lower_mark_eV": null, "upper_mark_eV": -1.4}, "In 5s": {"electrons_per_atom": 1.9, "centre_eV": -2.09, "lower_mark_eV": -4.2, "upper_mark_eV": -0.2}, "In 5p": {"electrons_per_atom": 0.8, "centre_eV": null, "lower_mark_eV": null, "upper_mark_eV": -0.6}, "Br 4p": {"electrons_per_atom": 5.4, "centre_eV": -2.04, "lower_mark_eV": -3.5, "upper_mark_eV": -0.9}}, "shares_within_0.3_eV_of_the_valence_band_top_percent": {"Br 4p": 48, "In 5s": 43, "In 5p": 6, "Sc 3d": 2, "the rest": 1}, "shares_within_0.3_eV_of_the_conduction_band_bottom_percent": {"Sc 3d": 84, "Br 4p": 8, "In 5p": 5, "the rest": 3}, "shares_of_the_highest_filled_state_percent": {"In 5s": 44, "Br 4p": 43, "In 5p": 7, "Sc 3d": 6, "the rest": 1}, "shares_of_the_lowest_empty_state_percent": {"Sc 3d": 84, "In 5p": 10, "Br 4p": 3, "the rest": 3}}, "ground_state": {"method": "r²SCAN+rVV10", "program": "our DFT code", "energy_above_hull_meV_per_atom": 43, "magnetic_order": "none"}, "notes_on_the_results": {"notes": ["Part of Sc 3d lies far down, among the s bands, which pull its lower mark down to −9.6 eV, and can pull its centre too, which comes out at −2.75 eV, so neither is given as a value.", "Part of In 5p lies far down, among the s bands, which pull its lower mark down to −14.3 eV, and can pull its centre too, which comes out at −3.82 eV, so neither is given as a value.", "The highest energy at which Rb 4p holds most of the states is −9.89 eV, and the next band begins 5.40 eV above that.", "The remaining notes are on the crystal's structure and ground state.", "The crystal's relaxation began in space group R3 with 10 atoms in the primitive cell, and ended within 0.03 Å of the higher symmetry of space group R-3."]}, "run_times": {"this_property": ["Our DFT code, r²SCAN+rVV10 single point with density of states (10 atoms, 4×4×4 k-mesh, 8×8×8 k-mesh for the density of states): 67 s on 16 vCPUs (Intel Xeon)."]}}